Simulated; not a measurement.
{"formula": "LaCoAg", "space_group": "C2/m", "property": "magnetic ground state among collinear orders", "method": {"name": "r²SCAN", "program": "dft", "known_error": "On metals of V to Ni other than oxides and halides in our tests, it told rightly whether a magnet has a net moment or is an antiferromagnet in 82 of 96, made strong magnets' net moments 14% too large on average, and gave moments to 13 of 22 that have no magnetic order. Its competing phases and elements may have used any of our builds. Put on one zero, their energies agreed within 0.13 meV per atom in nine of ten, but about one magnetic run in fifty ended in another state."}, "notes": ["The moments are spins alone, and a site's is that within a sphere whose radius is about 0.4 of its atom's shortest bond.", "r²SCAN puts the magnetic metals Cr, Fe and Co too low in energy beside many of their compounds, so one that has been made can seem unstable, most of all where that element is among its competing phases.", "Plain r²SCAN's moments in the antiferromagnetic metals that we tested were about right where the measured ones are large, but 1 to 2 μB too high where those are about 2 μB or less. Plain r²SCAN also gives moments, small or large, to many metals that have no magnetic order."], "caution": "Some of these results are doubtful; see the notes after them.", "structure": {"cell": {"a": 12.97, "b": 4.138, "c": 4.983, "beta": 102.61}, "sites": [["La", "4i", 0.1232, 0, 0.3218], ["Co", "4i", 0.2277, 0, 0.9155], ["Ag", "4i", 0.4216, 0, 0.219]], "relaxed_in": "r²SCAN", "starting_structure": "a calculated one from the Alexandria database"}, "values": {"magnetic_order": "antiferromagnetic", "kind_of_order_is_decided_in_this_method": true, "net_moment_μB_per_formula_unit": 0.0, "site_moments_μB": {"Co": [1.31, -1.31]}, "list_of_orders": [{"order": "the ground state's order (spins opposed in none of the Co–Co pairs at 2.27 Å, all at 4.79 Å and all at 6.15 Å)", "energy_meV_per_magnetic_atom": -16.1}, {"order": "spins opposed in none of the Co–Co pairs at 2.27 Å, all at 4.79 Å and none at 6.15 Å", "energy_meV_per_magnetic_atom": -4.5}, {"order": "spins opposed in none of the Co–Co pairs at 2.27 Å, none at 4.79 Å and all at 6.15 Å", "energy_meV_per_magnetic_atom": -0.9}, {"order": "parallel spins", "energy_meV_per_magnetic_atom": 0}, {"order": "spins opposed in all of the Co–Co pairs at 2.27 Å, none at 4.79 Å and all at 6.15 Å (0.8 μB on Co)", "energy_meV_per_magnetic_atom": 172}]}, "ground_state": {"method": "r²SCAN", "program": "dft", "energy_above_hull_meV_per_atom": 134}, "notes_on_the_results": {"notes": ["By their coarse meshes of k-points, the list's energies can be several meV off.", "Spins are parallel out to 4.14 Å, and opposed in all of the Co–Co pairs at 4.78 Å and in all at 4.98 Å.", "This is the lowest state found from 13 collinear starts. The list's distances and energies, per Co, are from rougher runs with fewer k-points, on the structure relaxed from parallel spins. With the two compared states relaxed and with the full k-points, this state lies 21 meV per Co below parallel spins. The list leaves out further states, from +110 up."]}}